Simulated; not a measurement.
{"formula": "CaY2ZrO6", "space_group": "R3", "property": "point defect", "of": {"defect": "Y vacancy", "site": ["Y", "3a", 0, 0, 0.7207]}, "method": {"name": "HSE06 supercell at one k-point, with the atoms held where r²SCAN left them after a search in PBEsol, and corrected for its size", "program": "VASP 6.6.1, with our DFT code for the band gap and the permittivities, and pydefect 0.10.1 for the correction", "known_error": "This sort of defect wasn't checked systematically, but donors' levels deeper than 0.1 eV were 0.3 eV from measured ones on average, and anion vacancies' 0.5 eV; it binds localised holes less deeply than our study in r²SCAN, by up to 2 eV in the widest gaps."}, "notes": ["At a charge of −1 or above, the vacancy's holes can bond the anions around it in many ways. So further starting structures brought those anions together, or moved one towards the empty site. The most promising new structures, if any, were also relaxed in r²SCAN, and count where it finds them clearly lower. A still lower one isn't ruled out.", "Only the nearest neighbours are listed, so longer bonds may be left out.", "The remaining notes are on the crystal's structure and ground state.", "The gap in r²SCAN is typically 20 to 30% too narrow, by our tests."], "caution": "Some of these results are doubtful; see the notes after them.", "values": {"host_band_gap_eV": 6.23, "stable_charges": null, "transition_levels": [{"charges": "+3/+1", "above_valence_band_eV": null, "below_conduction_band_eV": null}, {"charges": "+1/0", "above_valence_band_eV": 1.21, "below_conduction_band_eV": 5.02}, {"charges": "0/-1", "above_valence_band_eV": null, "below_conduction_band_eV": null}, {"charges": "-1/-3", "above_valence_band_eV": null, "below_conduction_band_eV": null}]}, "structure": {"cell": {"a": 5.707, "c": 14.949}, "sites": [["Ca", "3a", 0, 0, 0], ["Y", "3a", 0, 0, 0.2188], ["Y", "3a", 0, 0, 0.7207], ["Zr", "3a", 0, 0, 0.5086], ["O", "9b", 0.01, 0.3697, 0.7807], ["O", "9b", 0.0586, 0.6748, 0.2741]], "relaxed_in": "r²SCAN", "starting_structure": "a calculated one from the Alexandria database"}, "ground_state": {"method": "r²SCAN", "program": "our DFT code", "energy_above_hull_meV_per_atom": 43, "magnetic_order": "none"}, "notes_on_the_results": {"notes": ["Charges from +3 to −3 were calculated, in a supercell of 60 atoms whose images lie 10.0 Å apart. There, at one mean-value k-point, away from Γ, VASP relaxed 44 defect structures with PBEsol, and then, with r²SCAN, the best at each charge that the defect held. A relaxation stops, often at its first step in the second functional, once it is predicted to gain under 4 meV more in the first or 8 meV in the second, and that gain is counted. One that runs out of steps may have up to 50 meV left. The size correction (after Kumagai and Oba) uses a static permittivity of 14.8 to 15.3 by axis. Of two sites it is on the one that is lowest at a charge of −3, by 0.53 eV in PBEsol. Its other charges were started only there, and on another site its levels may differ.", "VASP then ran HSE06 on seven of the defect's structures and on the perfect cell, with the atoms held. Those are the states that were stable in r²SCAN or might become so, and the hybrid hasn't tested any other charge. The valence-band top is the perfect cell's highest level, moved by r²SCAN's step from its k-point to the true top, and the gap of 6.2 eV is HSE06's by our DFT code.", "The study in r²SCAN has these doubts. At a charge of +3, but for the move of the valence-band top to HSE06's, holes are bound hardly more deeply than in the perfect crystal, if at all, and may lie on the host. So that charge isn't counted. The closed shell at a charge of −1 came out unstable beside a stable open one, from whose structure it wasn't started. So a lower form or spin of it may have been missed, and its energy and levels aren't settled. With the Fermi level at the valence-band top, Ca on Y's site and a distant vacancy of Ca together cost 1.7 eV less, so there this vacancy may turn into such a pair. By this method a hole also traps itself in the perfect crystal, by 0.76 eV, so no more than the rest of its depth binds it to the defect. Whether a charge more positive than +1 is stable isn't known, since that turns on an energy that this method can't give. The hybrid ran only on its structures, so a level beside a charge of +3 and −1 isn't settled here either.", "As the Fermi level rises through the gap, the defect's charge seems to go from +3 to +1, then 0, then −1, then −3. (+3/+1) isn't settled: at a charge of +2, its electron might trap itself in so polar a crystal, and no distortion that would trap it was calculated. Whatever that state's energy, the charges +3 and +1 cross 0.51 eV above the valence-band top and 5.72 eV below the conduction-band bottom. The charge of +1 may not be stable at all, since the state at a charge of +2 may lie lower. (+1/0) lies 1.21 eV above the valence-band top and 5.02 eV below the conduction-band bottom. (0/−1) isn't settled, and came out 1.63 eV above the valence-band top and 4.60 eV below the conduction-band bottom. (−1/−3) isn't settled, and came out 1.68 eV above the valence-band top and 4.55 eV below the conduction-band bottom. It takes more than one electron at once, but there the charge −2 lies 0.10 eV higher, so near that a negative U isn't shown.", "Counting from the valence-band top, the study from r²SCAN's energies, in the same gap, has (+3/+1) unsettled at 0.52 eV; (+1/0) at 1.10 eV; (0/−2) unsettled at 1.41 eV; (−2/−3) at 1.92 eV. That study's energy at a charge of −2 isn't plain r²SCAN's, whose self-interaction tends to spread a carrier. The trapped hole's energy is taken from its orbital, as calculated in the same structure without that carrier. Not all of that study's levels are settled.", "At a charge of −3, its 6 nearest O (at first 2.27 to 2.32 Å away) move about 0.3 Å outwards. At a charge of −1, its 6 nearest O (at first 2.27 to 2.32 Å away) move by up to 0.4 Å outwards and 0.3 Å inwards, and two O have formed a bond of 1.52 Å. At a charge of 0, with one unpaired electron and 93% of the atoms' spin on two O, one O atom nearby moves 1.0 Å, and then has 1 O at 1.35 Å, while one other O atom moves 0.9 Å. At a charge of +1, one O atom nearby moves 2.1 Å, into the empty site, and then has 2 O at 1.48 Å. At a charge of +3, one O atom nearby moves 2.3 Å, into the empty site, and then has 1 O at 1.38 Å, and 4 atoms have between them formed 2 O–O bonds of 1.38 to 1.42 Å.", "At a charge of 0, HSE06 leaves a force of 1.4 eV/Å, net of any in the perfect cell, on an atom, so that state might gain up to some tenths of an eV by relaxing. With self-interaction taken out, the study in r²SCAN traps a hole 1.92 eV from the valence-band top, at a charge of −2. Methods can differ by half an eV or more on such a carrier, even on one structure.", "HSE06 often makes so wide a gap too narrow, by a few tenths of an eV or, in the widest, by over 2 eV, so levels may lie further from one edge or both than is given, and one just inside the true gap may be missed."]}, "run_times": {"this_property": ["Our DFT code, r²SCAN single point (10 atoms, 4×4×4 k-mesh): 6 s on 4 vCPUs (AMD EPYC).", "Our DFT code, HSE06 single point with band energies (10 atoms, 50 k-points, bands at 6 k-points): 74 s on 16 vCPUs (AMD EPYC).", "Our DFT code, r²SCAN single point with band energies (10 atoms, 5×5×5 k-mesh, bands at 4 k-points): 5 s on 4 vCPUs (AMD EPYC).", "Our DFT code, r²SCAN DFPT Γ-point phonons, permittivity and Born charges with their ground state (10 atoms, 4×4×4 k-mesh, further k-points of its own for the field's response): 19 s on 16 vCPUs (AMD EPYC).", "pydefect, finite-size charge corrections, 62 runs: 2 to 4 s each on 4 vCPUs, summing to 2.3 min.", "Its runs, timed or not, include those on the perfect crystal, and the semilocal search for the defect's structures."]}}